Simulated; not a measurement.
{"formula": "YPdSb", "space_group": "F-43m", "property": "refractive index and optical absorption", "method": {"name": "r²SCAN by independent particles, moved to HSE06's gap, without excitons, local fields, phonons or spin–orbit coupling", "program": "dft", "known_error": "In our tests on 54 crystals with direct gaps over 1.2 eV, it missed the refractive index measured below the gap by 3% on average, while Abbe numbers were about a quarter too high, and absorption near the edge was often only half the measured."}, "notes": ["The onsets share the error of HSE06's gap. In our tests on nine compounds of Pd, Pt or Ir without moments, none an oxide, fluoride or chloride, HSE06 missed the measured gap by 0.3 eV on average, either way.", "Coordinates of k are in the reciprocal axes of the conventional cell."], "caution": "Some of these results are doubtful; see the notes after them.", "structure": {"cell": {"a": 6.575}, "sites": [["Y", "4a", 0, 0, 0], ["Pd", "4c", 0.25, 0.25, 0.25], ["Sb", "4b", 0.5, 0.5, 0.5]], "relaxed_in": "r²SCAN", "starting_structure": "a calculated one from the Materials Project"}, "values": {"refractive_index_at_long_wavelengths": 3.86, "electronic_permittivity": 14.9, "refractive_index_at_589_nm": 4.39, "abbe_number": null, "onset_of_direct_absorption_at_1_per_μm_eV": 1.32, "onset_above_band_gap_eV": 0.88, "onset_of_direct_absorption_at_10_per_μm_eV": 1.41, "direct_absorption_at_589_nm_per_μm": 31, "efficiency_of_an_ideal_solar_cell_0.5_μm_thick_by_direct_absorption_percent": 5.6}, "ground_state": {"method": "r²SCAN", "program": "dft", "energy_above_hull_meV_per_atom": 0, "magnetic_order": "none"}, "notes_on_the_results": {"notes": ["Every transition is moved up by 0.20 eV, which makes the least direct gap 1.32 eV, as in HSE06. The band gap in HSE06 is 0.44 eV, and without phonons nothing is absorbed between the two.", "The transition across r²SCAN's least direct gap, at a point near k = (0.1, 0.04, 0), is allowed: its Kane energy 2|p|²/m is 2.24 eV, as a mean over polarisations. Another strong transition lies only 0.09 eV higher, and isn't counted.", "Up to 8 eV, the mean ε₂, smoothed, has peaks of 17 at 2.5 eV, 13 at 4.7 eV, 12 at 5.4 eV and 9.4 at 6.8 eV.", "Light of 589 nm lies above the direct gap, so the index there is the real part of a complex one, which we haven't tested and which can change fast with the wavelength. The index doesn't rise from 656 nm to 486, where it is 4.45 and 3.98, so it has no Abbe number.", "Sunlight (AM1.5G) offers 66.8 mA/cm² above the band gap of 0.44 eV, of which a film 500 nm thick on a mirror, with no reflection at its front, absorbs 35.4 by direct transitions. With only the radiative loss of a perfect absorber with that gap, a film's efficiency would be 5.6%. With so indirect a gap a real film also absorbs with a phonon's help, as silicon does, and could be far more efficient.", "Spin–orbit coupling, which is left out, narrows the least direct gap by 0.20 eV, and may move the onsets by as much. A solar cell's efficiency could be far from this one.", "The remaining notes are on the crystal's structure and ground state.", "Without spin–orbit coupling, a narrow gap in r²SCAN of a compound of Sb, Te, Hg or Tl can be too wide as well as too narrow."]}, "run_times": {"this_property": ["HSE06 single point with band energies (3 atoms, 6×6×6 k-mesh, bands at 1 k-point): 13 s on 16 vCPUs (AMD EPYC).", "r²SCAN single point with independent-particle optics, 2 runs (3 atoms, 432 k-points): 6 s (1 k-point for the optics, 16 empty bands) and 18 s (24 empty bands) on 4 vCPUs (AMD EPYC).", "Together these used 5.1 vCPU-minutes."]}}